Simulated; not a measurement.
{"material": "amorphous Ge₀.₆Al₀.₄O₁.₁N₀.₄₇ on Si", "family": "amorphous insulators on silicon, germanium and other cubic channels", "design": {"channel": "Si", "host": "Ge", "guest": "Al", "share": 0.4, "nitrogen": 0.3}, "what": "one periodic stack of amorphous Ge₀.₆Al₀.₄O₁.₁N₀.₄₇ and Si(001), with two interfaces", "formula": "Al22Ge33N30O70Si88", "method": "A stack is periodic, with two abrupt interfaces on Si(001), and has no native oxide, interlayer, hydrogen or fixed charge. The insulator has just enough extra anions to take the electrons of the faces' cut bonds. The insulator was melted and quenched between the faces by the learned potential PET-MAD, with every mass set to 25 u, under restraints that keep the channel whole, its back bonds free of anions, the anions apart and the film unpolarised. Then r²SCAN relaxed it for up to about eight steps at one k-point, with the channel's inner planes held, and lined up the two sides by the potentials at their atoms. The insulator's edges are medians over 6 cells of the glass alone, which PET-MAD quenched and r²SCAN relaxed. They are from PBE0 with 1/ε∞ of exact exchange, in one snapshot of PET-MAD's zero-point and 300 K vibrations. The channel's edges are HSE06's at r²SCAN's lattice, with the valence edge raised as spin–orbit coupling raises r²SCAN's. The code is our DFT code, but for the channel's lattice and spin–orbit shift and the glass's ε∞, which are VASP's.", "check_against_measurements": {"summary": "This method failed its check, against internal photoemission from one group on 12 channels and photoemission from seven groups on silicon. Between channels, a change in the insulator's conduction edge over the channel's valence edge was 0.68 eV off (root mean square), where 0.5 was allowed and predicting no change gives 0.70. A change of insulator was 0.69 eV off for electrons, against 0.64, and 0.87 for holes, against 0.92. Without silica, both were about twice as far off as predicting no change. Against internal photoemission, the conduction edges of insulators other than silica lay 0.5 eV too low on silicon, on average, and 0.5 eV too high on germanium. Barriers for holes were 0.7 eV too high on average, and Al₂O₃'s and HfO₂'s on silicon 0.9 to 2.3 eV too high. Nine of the alloy channels weren't compared, SiGe among them. The channel's gap, which the barrier for electrons subtracts, is unchecked, as are the density, the permittivity and the bonds.", "properties": {}}, "caveats": ["The potential feels no long-range field, and it sets where the ions near the interface end up, and so the interface's dipole. Melting eight pairs again in r²SCAN moved their mean barriers by up to 0.7 eV, and the standard errors leave that out.", "A stack has a gap if r²SCAN gives it over 0.3 eV at its one k-point. The others are averaged in, and the mean is unsound if they are the majority.", "By our own rule, a cell is partly crystallised if its cations' strongest Bragg peak is over half a perfect crystal's. Glassy ones have 0.15 to 0.4 of it, and some lie between.", "The hybrid's gaps of these glasses can miss those of real films by about 2 eV either way. Silica's is 9.9 eV against a measured 8.9 (Afanas'ev and Stesmans, 2000)."], "this_stack": {"electron_barrier_ev": 1.035, "hole_barrier_ev": 2.968, "r2scan_gap_at_one_k_point_ev": 0.533}, "mean_of_all_stacks": {"electron_barrier_ev": null, "hole_barrier_ev": null, "percent_with_a_gap": 40.0}, "partly_crystallised": false, "strongest_bragg_peak_of_the_cations": 0.183, "mean_atom_of_the_channel_faces": {"bonds_to_insulator_anions": 2.062, "bonds_to_insulator_cations": 0.062, "bonds_along_the_face": 0.0, "share_with_under_four_bonds": 0.0}, "largest_force_left_ev_angstrom": 0.039, "quench_ps": 15.0, "structure_from_learned_potential": {"lattice_angstrom": [[10.88, 0.0, 0.0], [0.0, 10.88, 0.0], [0.0, 0.0, 32.289]], "sites_fractional": [["Si", 0.971, 0.966, 0.4294], ["Si", 0.2572, 0.2707, 0.4198], ["Si", 0.9798, 0.4839, 0.4203], ["Si", 0.2694, 0.786, 0.425], ["Si", 0.4999, 0.9729, 0.4229], ["Si", 0.7687, 0.2801, 0.4225], ["Si", 0.4805, 0.4676, 0.4186], ["Si", 0.7638, 0.7575, 0.4231], ["Si", 0.1198, 0.3767, 0.3768], ["Si", 0.3739, 0.1166, 0.3825], ["Si", 0.1209, 0.8806, 0.3813], ["Si", 0.3687, 0.6269, 0.3832], ["Si", 0.6276, 0.3725, 0.3758], ["Si", 0.8781, 0.1236, 0.3849], ["Si", 0.6309, 0.8683, 0.3775], ["Si", 0.8735, 0.6251, 0.3778], ["Si", 0.997, 0.2447, 0.3379], ["Si", 0.2484, 0.9999, 0.338], ["Si", 0.0029, 0.75, 0.3379], ["Si", 0.2493, 0.5032, 0.3376], ["Si", 0.497, 0.243, 0.3377], ["Si", 0.7537, 0.0027, 0.3388], ["Si", 0.4968, 0.7463, 0.3382], ["Si", 0.7498, 0.5017, 0.3357], ["Si", 0.125, 0.125, 0.2948], ["Si", 0.375, 0.375, 0.2948], ["Si", 0.125, 0.625, 0.2948], ["Si", 0.375, 0.875, 0.2948], ["Si", 0.625, 0.125, 0.2948], ["Si", 0.875, 0.375, 0.2948], ["Si", 0.625, 0.625, 0.2948], ["Si", 0.875, 0.875, 0.2948], ["Si", 0.0, 0.0, 0.2527], ["Si", 0.25, 0.25, 0.2527], ["Si", 0.0, 0.5, 0.2527], ["Si", 0.25, 0.75, 0.2527], ["Si", 0.5, 0.0, 0.2527], ["Si", 0.75, 0.25, 0.2527], ["Si", 0.5, 0.5, 0.2527], ["Si", 0.75, 0.75, 0.2527], ["Si", 0.125, 0.375, 0.2106], ["Si", 0.375, 0.125, 0.2106], ["Si", 0.125, 0.875, 0.2106], ["Si", 0.375, 0.625, 0.2106], ["Si", 0.625, 0.375, 0.2106], ["Si", 0.875, 0.125, 0.2106], ["Si", 0.625, 0.875, 0.2106], ["Si", 0.875, 0.625, 0.2106], ["Si", 0.0, 0.25, 0.1685], ["Si", 0.25, 0.0, 0.1685], ["Si", 0.0, 0.75, 0.1685], ["Si", 0.25, 0.5, 0.1685], ["Si", 0.5, 0.25, 0.1685], ["Si", 0.75, 0.0, 0.1685], ["Si", 0.5, 0.75, 0.1685], ["Si", 0.75, 0.5, 0.1685], ["Si", 0.125, 0.125, 0.1264], ["Si", 0.375, 0.375, 0.1264], ["Si", 0.125, 0.625, 0.1264], ["Si", 0.375, 0.875, 0.1264], ["Si", 0.625, 0.125, 0.1264], ["Si", 0.875, 0.375, 0.1264], ["Si", 0.625, 0.625, 0.1264], ["Si", 0.875, 0.875, 0.1264], ["Si", 0.9979, 0.0005, 0.0875], ["Si", 0.2534, 0.2475, 0.0832], ["Si", 0.9972, 0.5061, 0.0839], ["Si", 0.2508, 0.7551, 0.081], ["Si", 0.494, 0.0014, 0.0806], ["Si", 0.7449, 0.2524, 0.0864], ["Si", 0.5007, 0.5086, 0.0821], ["Si", 0.7489, 0.7458, 0.0834], ["Si", 0.1299, 0.3834, 0.045], ["Si", 0.3621, 0.1203, 0.0348], ["Si", 0.1151, 0.8843, 0.0428], ["Si", 0.3971, 0.6531, 0.0385], ["Si", 0.6289, 0.3774, 0.0431], ["Si", 0.8664, 0.1195, 0.0483], ["Si", 0.6294, 0.8752, 0.0413], ["Si", 0.8661, 0.6168, 0.039], ["Si", 0.9953, 0.2474, 0.0131], ["Si", 0.1833, 0.031, 0.9928], ["Si", 0.9705, 0.7743, 0.0041], ["Si", 0.2399, 0.4395, 0.984], ["Si", 0.4793, 0.2798, 0.0029], ["Si", 0.7713, 0.9899, 0.9993], ["Si", 0.5182, 0.7689, 0.9897], ["Si", 0.7838, 0.4473, 0.9948], ["N", 0.482, 0.643, 0.7245], ["Ge", 0.1876, 0.3331, 0.5179], ["O", 0.9145, 0.8153, 0.5844], ["O", 0.7233, 0.5732, 0.6981], ["Al", 0.7043, 0.3109, 0.8413], ["Al", 0.6024, 0.5874, 0.831], ["Ge", 0.9816, 0.7011, 0.9139], ["N", 0.9104, 0.4546, 0.7475], ["Al", 0.0072, 0.013, 0.7639], ["Ge", 0.3881, 0.8144, 0.4952], ["O", 0.6944, 0.6659, 0.4556], ["O", 0.037, 0.7097, 0.9649], ["O", 0.1683, 0.3051, 0.7488], ["O", 0.5526, 0.2598, 0.9607], ["O", 0.5975, 0.3836, 0.7284], ["O", 0.0455, 0.5474, 0.459], ["N", 0.9524, 0.1793, 0.7648], ["O", 0.4199, 0.2374, 0.8559], ["O", 0.0755, 0.3431, 0.6124], ["Ge", 0.863, 0.6025, 0.7732], ["O", 0.3911, 0.3005, 0.7616], ["N", 0.1885, 0.2476, 0.4666], ["Ge", 0.6834, 0.3859, 0.5877], ["Ge", 0.2168, 0.8661, 0.9041], ["N", 0.5778, 0.7503, 0.6241], ["Ge", 0.3006, 0.174, 0.7409], ["Ge", 0.674, 0.6213, 0.6432], ["O", 0.9775, 0.5454, 0.8989], ["O", 0.5813, 0.4218, 0.8385], ["Al", 0.3001, 0.6212, 0.8183], ["O", 0.922, 0.0903, 0.5924], ["N", 0.6965, 0.591, 0.7837], ["Ge", 0.434, 0.3916, 0.8626], ["O", 0.1793, 0.3758, 0.9437], ["O", 0.2589, 0.578, 0.9658], ["O", 0.3757, 0.3864, 0.9949], ["N", 0.4636, 0.6755, 0.8169], ["O", 0.1824, 0.6354, 0.5391], ["N", 0.4113, 0.8524, 0.4397], ["Ge", 0.7898, 0.1428, 0.7614], ["N", 0.6011, 0.4775, 0.63], ["Ge", 0.2776, 0.0714, 0.6454], ["O", 0.2679, 0.5469, 0.7608], ["Ge", 0.7557, 0.1042, 0.5819], ["O", 0.7395, 0.0721, 0.5297], ["O", 0.4955, 0.0804, 0.9113], ["O", 0.8754, 0.3818, 0.4339], ["N", 0.0774, 0.8027, 0.8833], ["N", 0.3684, 0.0811, 0.5987], ["O", 0.3362, 0.4522, 0.825], ["O", 0.3376, 0.7526, 0.9171], ["Ge", 0.1188, 0.4517, 0.6581], ["O", 0.6983, 0.97, 0.6049], ["O", 0.3995, 0.5983, 0.5895], ["Al", 0.9797, 0.4586, 0.582], ["O", 0.9683, 0.2785, 0.9079], ["N", 0.6455, 0.2233, 0.5966], ["O", 0.7213, 0.0563, 0.9584], ["Al", 0.0255, 0.9429, 0.6024], ["N", 0.8594, 0.8669, 0.437], ["O", 0.2852, 0.9255, 0.6683], ["N", 0.3319, 0.9528, 0.8756], ["O", 0.7476, 0.8421, 0.6814], ["N", 0.6834, 0.717, 0.5377], ["O", 0.0599, 0.9241, 0.8052], ["Ge", 0.3042, 0.981, 0.559], ["Al", 0.6877, 0.7516, 0.9087], ["O", 0.8972, 0.3443, 0.9902], ["N", 0.0341, 0.8389, 0.6481], ["Al", 0.7693, 0.8484, 0.7342], ["O", 0.8391, 0.7691, 0.9145], ["O", 0.2117, 0.7553, 0.8031], ["O", 0.4064, 0.335, 0.6003], ["Al", 0.9819, 0.4895, 0.8482], ["Ge", 0.5676, 0.239, 0.7531], ["O", 0.4694, 0.8884, 0.9642], ["N", 0.1371, 0.1931, 0.5436], ["N", 0.618, 0.4543, 0.5395], ["Ge", 0.1051, 0.2375, 0.9303], ["O", 0.0528, 0.5689, 0.6183], ["Ge", 0.1523, 0.8447, 0.6841], ["Al", 0.4973, 0.9604, 0.7264], ["Ge", 0.5342, 0.7488, 0.5672], ["Ge", 0.4657, 0.9152, 0.9086], ["O", 0.6081, 0.8606, 0.7536], ["N", 0.2259, 0.7795, 0.4771], ["O", 0.1096, 0.9212, 0.7309], ["O", 0.7002, 0.2386, 0.4636], ["O", 0.1999, 0.9464, 0.9521], ["O", 0.5952, 0.6831, 0.9543], ["Al", 0.5999, 0.5339, 0.9258], ["O", 0.2904, 0.1782, 0.6862], ["O", 0.9638, 0.6348, 0.8182], ["Ge", 0.328, 0.575, 0.5402], ["Al", 0.6323, 0.1309, 0.4959], ["O", 0.2072, 0.1672, 0.8983], ["N", 0.3319, 0.4185, 0.521], ["O", 0.1218, 0.0781, 0.6269], ["Ge", 0.0142, 0.3322, 0.7687], ["Ge", 0.484, 0.7527, 0.7694], ["N", 0.5441, 0.4712, 0.4661], ["O", 0.8747, 0.8839, 0.9899], ["Al", 0.0653, 0.7764, 0.8274], ["N", 0.442, 0.4912, 0.9074], ["N", 0.432, 0.8748, 0.5468], ["Ge", 0.835, 0.4212, 0.6952], ["N", 0.6779, 0.2119, 0.797], ["Al", 0.4804, 0.2023, 0.5836], ["O", 0.5058, 0.2145, 0.5237], ["Al", 0.2671, 0.3966, 0.7801], ["Ge", 0.3224, 0.5923, 0.7098], ["Ge", 0.4306, 0.472, 0.6261], ["O", 0.079, 0.4032, 0.8138], ["O", 0.3775, 0.8734, 0.7544], ["N", 0.0521, 0.9927, 0.4754], ["N", 0.0839, 0.1541, 0.9799], ["O", 0.0649, 0.4309, 0.5322], ["Ge", 0.8471, 0.7286, 0.5447], ["O", 0.9764, 0.7512, 0.5065], ["Ge", 0.6366, 0.8944, 0.6469], ["Al", 0.9627, 0.7057, 0.6262], ["O", 0.602, 0.8661, 0.8878], ["Al", 0.0578, 0.1925, 0.5934], ["O", 0.464, 0.1068, 0.7447], ["O", 0.8407, 0.9814, 0.7566], ["O", 0.5641, 0.0261, 0.4634], ["O", 0.8429, 0.3789, 0.5912], ["Al", 0.8341, 0.3648, 0.9086], ["N", 0.7386, 0.4594, 0.945], ["O", 0.3709, 0.3665, 0.4259], ["O", 0.8372, 0.4056, 0.8516], ["Al", 0.3518, 0.1206, 0.8844], ["O", 0.3023, 0.0296, 0.5052], ["O", 0.6862, 0.16, 0.7198], ["N", 0.1444, 0.9176, 0.5591], ["O", 0.2115, 0.7068, 0.7031], ["Al", 0.6292, 0.1566, 0.9294], ["O", 0.2282, 0.0716, 0.7745], ["O", 0.7114, 0.2496, 0.8927], ["Al", 0.047, 0.5876, 0.5115], ["Ge", 0.6106, 0.5411, 0.7377], ["O", 0.5264, 0.9725, 0.6748], ["N", 0.4598, 0.6648, 0.5153], ["Ge", 0.1033, 0.8573, 0.5073], ["O", 0.8803, 0.7405, 0.7478], ["O", 0.9132, 0.5793, 0.5471], ["Ge", 0.6192, 0.5922, 0.5003], ["Ge", 0.308, 0.5933, 0.9129], ["O", 0.8251, 0.6252, 0.6286], ["O", 0.2204, 0.5949, 0.8676], ["Ge", 0.1579, 0.1065, 0.4958], ["Al", 0.2189, 0.9037, 0.7759], ["O", 0.6575, 0.6161, 0.8808], ["Ge", 0.4959, 0.3764, 0.5105], ["N", 0.3112, 0.4883, 0.6661]]}, "structure_after_r2scan": {"lattice_angstrom": [[10.88, 0.0, 0.0], [0.0, 10.88, 0.0], [0.0, 0.0, 32.289]], "sites_fractional": [["Si", 0.9763, 0.9664, 0.4291], ["Si", 0.2612, 0.2731, 0.4196], ["Si", 0.9844, 0.4843, 0.4202], ["Si", 0.2769, 0.7869, 0.4249], ["Si", 0.5048, 0.9745, 0.4223], ["Si", 0.7723, 0.284, 0.423], ["Si", 0.4833, 0.47, 0.4189], ["Si", 0.7661, 0.7573, 0.4227], ["Si", 0.1223, 0.3767, 0.3762], ["Si", 0.3764, 0.1174, 0.3826], ["Si", 0.1257, 0.8795, 0.3811], ["Si", 0.3718, 0.6275, 0.3828], ["Si", 0.6298, 0.3743, 0.3761], ["Si", 0.8789, 0.1252, 0.3851], ["Si", 0.6334, 0.8703, 0.3765], ["Si", 0.8779, 0.6244, 0.3773], ["Si", 0.9976, 0.2454, 0.3379], ["Si", 0.2502, 0.0015, 0.3379], ["Si", 0.0042, 0.7515, 0.3379], ["Si", 0.251, 0.5041, 0.3375], ["Si", 0.499, 0.245, 0.3381], ["Si", 0.7559, 0.0042, 0.3386], ["Si", 0.4988, 0.7476, 0.3379], ["Si", 0.7511, 0.5026, 0.3358], ["Si", 0.125, 0.125, 0.2948], ["Si", 0.375, 0.375, 0.2948], ["Si", 0.125, 0.625, 0.2948], ["Si", 0.375, 0.875, 0.2948], ["Si", 0.625, 0.125, 0.2948], ["Si", 0.875, 0.375, 0.2948], ["Si", 0.625, 0.625, 0.2948], ["Si", 0.875, 0.875, 0.2948], ["Si", 0.0, 0.0, 0.2527], ["Si", 0.25, 0.25, 0.2527], ["Si", 0.0, 0.5, 0.2527], ["Si", 0.25, 0.75, 0.2527], ["Si", 0.5, 0.0, 0.2527], ["Si", 0.75, 0.25, 0.2527], ["Si", 0.5, 0.5, 0.2527], ["Si", 0.75, 0.75, 0.2527], ["Si", 0.125, 0.375, 0.2106], ["Si", 0.375, 0.125, 0.2106], ["Si", 0.125, 0.875, 0.2106], ["Si", 0.375, 0.625, 0.2106], ["Si", 0.625, 0.375, 0.2106], ["Si", 0.875, 0.125, 0.2106], ["Si", 0.625, 0.875, 0.2106], ["Si", 0.875, 0.625, 0.2106], ["Si", 0.0, 0.25, 0.1685], ["Si", 0.25, 0.0, 0.1685], ["Si", 0.0, 0.75, 0.1685], ["Si", 0.25, 0.5, 0.1685], ["Si", 0.5, 0.25, 0.1685], ["Si", 0.75, 0.0, 0.1685], ["Si", 0.5, 0.75, 0.1685], ["Si", 0.75, 0.5, 0.1685], ["Si", 0.125, 0.125, 0.1264], ["Si", 0.375, 0.375, 0.1264], ["Si", 0.125, 0.625, 0.1264], ["Si", 0.375, 0.875, 0.1264], ["Si", 0.625, 0.125, 0.1264], ["Si", 0.875, 0.375, 0.1264], ["Si", 0.625, 0.625, 0.1264], ["Si", 0.875, 0.875, 0.1264], ["Si", 0.9972, 0.0002, 0.0877], ["Si", 0.2516, 0.2482, 0.0832], ["Si", 0.997, 0.5062, 0.0835], ["Si", 0.2487, 0.7555, 0.0811], ["Si", 0.4914, 0.0025, 0.0807], ["Si", 0.7448, 0.2518, 0.0869], ["Si", 0.5021, 0.5058, 0.0824], ["Si", 0.7489, 0.7445, 0.0835], ["Si", 0.1254, 0.3798, 0.0444], ["Si", 0.3573, 0.1198, 0.0345], ["Si", 0.1128, 0.8829, 0.0428], ["Si", 0.3996, 0.6542, 0.0396], ["Si", 0.6274, 0.3737, 0.0433], ["Si", 0.8631, 0.1172, 0.0488], ["Si", 0.625, 0.8729, 0.0424], ["Si", 0.8641, 0.615, 0.0382], ["Si", 0.9901, 0.2447, 0.0133], ["Si", 0.1795, 0.03, 0.9938], ["Si", 0.9661, 0.7761, 0.0048], ["Si", 0.2363, 0.4306, 0.9835], ["Si", 0.4741, 0.2801, 0.004], ["Si", 0.7652, 0.9886, 0.0005], ["Si", 0.5168, 0.7679, 0.9891], ["Si", 0.7789, 0.445, 0.9953], ["N", 0.4858, 0.6434, 0.7227], ["Ge", 0.1951, 0.3346, 0.5178], ["O", 0.9233, 0.8162, 0.5828], ["O", 0.7268, 0.5769, 0.6966], ["Al", 0.694, 0.3063, 0.8418], ["Al", 0.5986, 0.5817, 0.8303], ["Ge", 0.9766, 0.7047, 0.9144], ["N", 0.9152, 0.4586, 0.7472], ["Al", 0.0057, 0.0127, 0.7636], ["Ge", 0.3973, 0.8156, 0.4948], ["O", 0.6983, 0.6659, 0.4552], ["O", 0.0343, 0.717, 0.9649], ["O", 0.1716, 0.307, 0.7527], ["O", 0.5397, 0.2584, 0.9605], ["O", 0.5907, 0.3837, 0.7254], ["O", 0.0522, 0.5496, 0.4581], ["N", 0.9545, 0.1805, 0.7636], ["O", 0.4056, 0.2371, 0.8575], ["O", 0.0815, 0.3437, 0.6116], ["Ge", 0.8606, 0.6029, 0.7732], ["O", 0.3984, 0.2944, 0.7612], ["N", 0.1918, 0.2513, 0.4664], ["Ge", 0.6895, 0.3854, 0.5872], ["Ge", 0.211, 0.8657, 0.9049], ["N", 0.5861, 0.7517, 0.6216], ["Ge", 0.3039, 0.1699, 0.7405], ["Ge", 0.6786, 0.6204, 0.6413], ["O", 0.9758, 0.5494, 0.9002], ["O", 0.5712, 0.4173, 0.839], ["Al", 0.2973, 0.6214, 0.8182], ["O", 0.9276, 0.0892, 0.5918], ["N", 0.6945, 0.5841, 0.7831], ["Ge", 0.4234, 0.3909, 0.8636], ["O", 0.1944, 0.3534, 0.9432], ["O", 0.2442, 0.5698, 0.9651], ["O", 0.3759, 0.3947, 0.9981], ["N", 0.4619, 0.6721, 0.8158], ["O", 0.1892, 0.6389, 0.5381], ["N", 0.4192, 0.8524, 0.4393], ["Ge", 0.7917, 0.1457, 0.7602], ["N", 0.6051, 0.477, 0.629], ["Ge", 0.2824, 0.0756, 0.6452], ["O", 0.2742, 0.5487, 0.7594], ["Ge", 0.7625, 0.1036, 0.5804], ["O", 0.7474, 0.0745, 0.528], ["O", 0.4841, 0.0777, 0.9115], ["O", 0.8791, 0.385, 0.4346], ["N", 0.0721, 0.8051, 0.8834], ["N", 0.3753, 0.0797, 0.5989], ["O", 0.3271, 0.4507, 0.8248], ["O", 0.33, 0.753, 0.9211], ["Ge", 0.1236, 0.452, 0.6568], ["O", 0.6997, 0.9681, 0.6015], ["O", 0.3849, 0.5902, 0.5935], ["Al", 0.986, 0.4601, 0.5806], ["O", 0.9619, 0.2796, 0.9098], ["N", 0.6536, 0.2223, 0.5961], ["O", 0.7112, 0.0563, 0.9602], ["Al", 0.0343, 0.943, 0.6011], ["N", 0.8645, 0.8661, 0.4346], ["O", 0.2905, 0.9352, 0.6724], ["N", 0.3266, 0.9463, 0.8751], ["O", 0.7565, 0.8496, 0.68], ["N", 0.6947, 0.7218, 0.5357], ["O", 0.059, 0.9248, 0.805], ["Ge", 0.3118, 0.9855, 0.5574], ["Al", 0.682, 0.7495, 0.9076], ["O", 0.8915, 0.3414, 0.9909], ["N", 0.0431, 0.8393, 0.6465], ["Al", 0.7685, 0.8512, 0.7333], ["O", 0.8326, 0.7695, 0.9143], ["O", 0.2059, 0.7523, 0.8024], ["O", 0.4124, 0.3287, 0.6013], ["Al", 0.9644, 0.4903, 0.8506], ["Ge", 0.5701, 0.2376, 0.7499], ["O", 0.4709, 0.8889, 0.9645], ["N", 0.1407, 0.195, 0.5431], ["N", 0.6247, 0.4545, 0.5393], ["Ge", 0.0988, 0.2277, 0.9296], ["O", 0.0584, 0.5692, 0.6173], ["Ge", 0.157, 0.8473, 0.6838], ["Al", 0.4905, 0.9537, 0.7231], ["Ge", 0.5516, 0.7657, 0.5646], ["Ge", 0.4594, 0.9125, 0.9086], ["O", 0.6066, 0.859, 0.7512], ["N", 0.235, 0.7819, 0.477], ["O", 0.1076, 0.9183, 0.731], ["O", 0.7025, 0.2459, 0.4643], ["O", 0.2016, 0.9485, 0.9527], ["O", 0.5922, 0.6819, 0.9541], ["Al", 0.5956, 0.531, 0.9257], ["O", 0.2855, 0.1843, 0.6862], ["O", 0.9546, 0.6365, 0.8195], ["Ge", 0.3337, 0.5758, 0.5424], ["Al", 0.6373, 0.1337, 0.4952], ["O", 0.1886, 0.1504, 0.8951], ["N", 0.3384, 0.4205, 0.5216], ["O", 0.1275, 0.0786, 0.6261], ["Ge", 0.0157, 0.3337, 0.7709], ["Ge", 0.4856, 0.7499, 0.7685], ["N", 0.544, 0.4773, 0.4668], ["O", 0.8696, 0.8847, 0.9901], ["Al", 0.0612, 0.7772, 0.8276], ["N", 0.4364, 0.4921, 0.9078], ["N", 0.4477, 0.8898, 0.5438], ["Ge", 0.8559, 0.4328, 0.6929], ["N", 0.6766, 0.2144, 0.795], ["Al", 0.4883, 0.1999, 0.5833], ["O", 0.5115, 0.2152, 0.5237], ["Al", 0.2839, 0.3983, 0.7765], ["Ge", 0.3271, 0.5934, 0.7082], ["Ge", 0.4334, 0.4671, 0.6264], ["O", 0.0567, 0.3997, 0.8184], ["O", 0.3758, 0.8685, 0.7538], ["N", 0.0565, 0.9928, 0.4752], ["N", 0.0761, 0.1486, 0.98], ["O", 0.0729, 0.4333, 0.5318], ["Ge", 0.8577, 0.7321, 0.5422], ["O", 0.9857, 0.753, 0.5047], ["Ge", 0.6438, 0.8952, 0.6453], ["Al", 0.9694, 0.707, 0.6246], ["O", 0.5954, 0.864, 0.8873], ["Al", 0.0621, 0.1928, 0.5928], ["O", 0.4658, 0.1031, 0.7407], ["O", 0.8397, 0.9833, 0.7561], ["O", 0.5727, 0.0298, 0.4616], ["O", 0.8492, 0.3807, 0.59], ["Al", 0.8213, 0.354, 0.91], ["N", 0.7313, 0.4541, 0.9456], ["O", 0.3739, 0.369, 0.426], ["O", 0.8218, 0.4053, 0.8548], ["Al", 0.3396, 0.1151, 0.8837], ["O", 0.3049, 0.0358, 0.5039], ["O", 0.6913, 0.1634, 0.7177], ["N", 0.154, 0.9181, 0.5585], ["O", 0.2157, 0.7072, 0.7013], ["Al", 0.6168, 0.1526, 0.9305], ["O", 0.2322, 0.0683, 0.7739], ["O", 0.7006, 0.2412, 0.893], ["Al", 0.0559, 0.5888, 0.5106], ["Ge", 0.6135, 0.5389, 0.7353], ["O", 0.5307, 0.9704, 0.6725], ["N", 0.468, 0.6688, 0.5196], ["Ge", 0.1129, 0.8586, 0.5067], ["O", 0.876, 0.7416, 0.7482], ["O", 0.921, 0.5821, 0.5459], ["Ge", 0.6242, 0.5933, 0.5008], ["Ge", 0.3031, 0.5942, 0.914], ["O", 0.8315, 0.6271, 0.6283], ["O", 0.2213, 0.6007, 0.8679], ["Ge", 0.1592, 0.11, 0.4948], ["Al", 0.2171, 0.901, 0.7757], ["O", 0.6523, 0.6132, 0.8804], ["Ge", 0.5012, 0.3779, 0.5106], ["N", 0.3155, 0.4797, 0.6676]]}, "definitions": "The barrier for holes is the channel's valence edge less the insulator's, and that for electrons is the insulator's conduction edge less the channel's. By our own rule, the glass's valence edge passes over one filled level for every 20 anions, which in oxides usually puts it 0.2 to 0.7 eV under the highest, and with nitrogen can put it further. Its conduction edge passes over up to as many empty levels that are spread over fewer than ten atoms.", "notes_on_the_results": {"why_null": "Most of this design's stacks have no gap, so charge can cross their interfaces and pin the line-up. The mean barriers are left null, as are those of each stack with no gap."}, "run_times": ["r²SCAN and HSE06 on the channel's crystal in our DFT code (8 atoms): 26 s on 16 vCPUs (Intel Xeon).", "melt, quench and vibrations of the glass with PET-MAD, 6 runs (123 atoms): 1,290 to 2,899 s each on 4 vCPUs (AMD EPYC, Intel Xeon).", "r²SCAN relaxation of the glass in our DFT code, 6 runs (123 atoms): 88 to 394 s each on 16 vCPUs (AMD EPYC, Intel Xeon).", "levels of the glass in our DFT code, once with HSE06 and twice with dielectric-dependent PBE0, 6 runs (123 atoms): 463 to 954 s each on 16 vCPUs (AMD EPYC, Intel Xeon).", "melt and quench of the insulator on the channel with PET-MAD, 10 runs (243 atoms): 631 to 1,514 s each on 16 vCPUs (AMD EPYC, Intel Xeon).", "r²SCAN relaxation of the stack in our DFT code, 10 runs (243 atoms): 106 to 282 s each on 16 vCPUs (AMD EPYC)."]}